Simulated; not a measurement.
{"formula": "TiPt12Sn3", "space_group": "P4/mmm", "property": "optical response and colour of a metal", "method": {"name": "r²SCAN", "program": "dft", "known_error": "In our tests on 21 metals, its reflectance near 633 nm missed the measured one by 4 percentage points in the median, but by 19 to 28 in copper, TiN and AuAl₂, and in an earlier test by 38 in VN."}, "notes": ["The spectrum is that of independent particles, without local fields or spin–orbit coupling. The free electrons' damping isn't calculated, but taken as 0.1 eV. The transitions between bands are smeared by 0.1 eV, and their lifetimes, which would smooth peaks and dips, are left out.", "A reflectance is a flat surface's at normal incidence, and the colour is that of its mirror reflection in daylight. They and ε are means over polarisations. The film is free-standing and has that mean ε, and the sunlight is AM1.5G. The sphere is far smaller than the wavelength, and a value for a range is a mean over photon energy.", "The lowest plasmon is taken as the first energy at which ε₁ rises through zero with an ε₂ under 2, or under 5 if that zero is sharp. The strongest peak of energy loss can lie far higher. Over 8 eV ε₁ often grazes zero, so the plasmon can be many eV wide, and another zero could have counted. Its energy hasn't been tested against measurement."], "structure": {"cell": {"a": 3.994, "c": 16.047}, "sites": [["Ti", "1a", 0, 0, 0], ["Pt", "1c", 0.5, 0.5, 0], ["Pt", "1d", 0.5, 0.5, 0.5], ["Pt", "2h", 0.5, 0.5, 0.2461], ["Pt", "4i", 0, 0.5, 0.1173], ["Pt", "4i", 0, 0.5, 0.3733], ["Sn", "1b", 0, 0, 0.5], ["Sn", "2g", 0, 0, 0.2471]], "relaxed_in": "r²SCAN", "starting_structure": "a calculated one from the Alexandria database"}, "values": {"unscreened_plasma_energy_of_free_electrons_eV": 2.06, "least_unscreened_plasma_energy_over_polarisations_eV": 1.85, "polarisation_of_plasmon_and_onset": "across c", "lowest_plasmon_eV": 22.87, "interband_onset_eV": null, "reflectance_percent": {"450 nm": 60, "550 nm": 62, "633 nm": 60, "650 nm": 61}, "permittivity_at_633_nm": {"ε1": 12, "ε2": 38}, "interband_ε2": {"0.5 eV": 22, "0.75 eV": 23, "1 eV": 31, "1.25 eV": 30, "1.5 eV": 32, "2 eV": 38, "3 eV": 21, "5 eV": 8.2}, "colour_CIELAB": {"L*": 83, "a*": -2, "b*": 1, "C*": 2}, "sunlight_absorbed_by_an_opaque_piece_percent": 41, "daylight_through_a_10_nm_film_percent": 11, "width_of_hyperbolic_range_eV": 0.0, "absorption_of_a_small_sphere_in_water_um2_per_um3": {"400 to 700 nm": 8.7, "700 to 1350 nm": 2.3}, "mean_interband_ε2_from_800_to_2500_nm": 28}, "ground_state": {"method": "r²SCAN", "program": "dft", "energy_above_hull_meV_per_atom": 0, "magnetic_order": "none"}, "notes_on_the_results": {"notes": ["The free electrons' plasma energy is 2.06 eV (2.2 across c and 1.8 along c). The plasmon is given for light polarised across c, where the crystal conducts best. That polarisation's ε₁ first rises through zero at 0.28 eV, but with an ε₂ of 31 that is too damped to count as a plasmon. The lowest zero that is sharp, or has little loss, is the plasmon at 22.87 eV.", "Up to 8 eV, the mean ε₂ of the transitions between bands has a local peak of 41 at 1.8 eV. For light polarised across c, the ε₂ of the transitions between bands is already over 1 at 0.3 eV, the lowest energy that is looked at, so no onset is given. A clear window, in which it stays under 1 just above the plasmon, is looked for only where the plasmon lies under 5 eV.", "The absorption of a small sphere of it in water has no strong, clear peak between 0.5 and 5 eV, but rises to 60 μm² per μm³ by 5 eV. The sphere's plasmon needs ε₁ near −3.5 and a small ε₂.", "From 5.73 eV to 5.96 eV, ε₁ is negative for one polarisation and positive for another, and that is the widest of several such stretches. But to count as hyperbolic it has to be larger in size than ε₂ in both, and no such range is 0.05 eV wide. Within that stretch it comes nearest at 5.84 eV, where ε is −0.09 + 7.5i across c and 0.27 + 6.8i along c."]}, "run_times": {"this_property": ["r²SCAN single point with independent-particle optics (16 atoms, 256 k-points, 128-point k-mesh for the optics, 281 bands, k·p interpolation between the k-points): 3.8 min on 4 vCPUs (AMD EPYC)."]}}